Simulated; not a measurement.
{"formula": "Mg3Cu2Zn7", "space_group": "R-3m", "property": "orbital make-up of the electronic states", "method": {"name": "r²SCAN, with Löwdin's projections of the states", "program": "our DFT code", "known_error": "In our tests on 61 crystals, our DFT code and VASP agreed within 0.05 eV on a centre and 1 point on a share nine times in ten, but another choice of orbitals often changes a share by 10 to 60% of itself, and typically moves a centre by 0.1 eV, or by 0.3 for an early metal's d and 0.7 for a metal's p."}, "notes": ["Our DFT code projects the states on free atoms' orbitals, made orthogonal by Löwdin's method, and our own script averages over energy, so counts and shares are approximate.", "A shell's centre is the mean energy of the middle 80% of its filled states, over all its element's atoms, and its marks are the means around their 10% and 90% points. Its count includes its share of the bonds, so a formally empty shell has one too.", "In our tests against measurement (in arXiv:1505.05245 and arXiv:2007.11150), r²SCAN put the d states of Zn and Cd 1.6 to 3.2 eV too high.", "Energies are from the Fermi level, and states are counted down to −12 eV, or −17 for Zn 3d. A shell may have gaps between its marks, so its centre is a mean and needn't be a level. Weight in a distant band can pull a mark far out, and the centre too.", "Densities of states are of both spins, and are converged to about 5%, except beside narrow peaks and in dips. Those at the Fermi level are averaged over about 0.1 eV, so beside a steep edge they take in its tail."], "caution": "Some of these results are doubtful; see the notes after them.", "structure": {"cell": {"a": 5.062, "c": 24.885}, "sites": [["Mg", "3a", 0, 0, 0], ["Mg", "6c", 0, 0, 0.1449], ["Cu", "6c", 0, 0, 0.3332], ["Zn", "3b", 0, 0, 0.5], ["Zn", "18h", 0.1657, 0.8343, 0.2518]], "relaxed_in": "r²SCAN", "starting_structure": "a calculated one from the Alexandria database"}, "values": {"filled_shells": {"Cu 3d": {"electrons_per_atom": 9.8, "centre_eV": -3.39, "lower_mark_eV": -4.2, "upper_mark_eV": -2.6}, "Zn 3d": {"electrons_per_atom": 10.0, "centre_eV": -7.93, "lower_mark_eV": -8.5, "upper_mark_eV": -7.4}}, "states_at_the_fermi_level_per_eV_per_atom": 0.19, "mean_states_per_eV_per_atom_in_ranges_from_the_fermi_level": {"−1.5 to 0 eV": 0.29, "−0.3 to 0 eV": 0.21, "0 to 0.3 eV": 0.21, "0 to 1.5 eV": 0.24}, "shares_at_the_fermi_level_percent": {"Cu 3d": 4, "Zn 3d": 1, "the rest": 94}, "states_at_the_fermi_level_per_eV_per_atom_of_its_element": {"Cu 3d": 0.047, "Zn 3d": 0.005}}, "ground_state": {"method": "r²SCAN", "program": "our DFT code", "energy_above_hull_meV_per_atom": 33, "magnetic_order": "none"}, "notes_on_the_results": {"notes": ["Within 1.5 eV of the Fermi level the density of states, per eV and atom and averaged over about 0.1 eV, is highest (0.36) at −1.10 eV. Within 1.5 eV of the Fermi level it is lowest (0.19) at +0.05 eV.", "The rest of the states lies in shells that aren't named, such as most elements' outer s, or in no orbital, as between the atoms. At the Fermi level it is so large that the named shells are a poor description. Most metals' empty p shells aren't projected on, so their neighbours' counts and shares take in part of that weight."]}, "run_times": {"this_property": ["Our DFT code, r²SCAN single point with density of states (12 atoms, 8×8×8 k-mesh, 15×15×15 k-mesh for the density of states): 33 s on 16 vCPUs (AMD EPYC)."]}}